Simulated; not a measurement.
{"formula": "HfAl2Ge", "space_group": "I4/mmm", "property": "orbital make-up of the electronic states", "method": {"name": "r²SCAN, with Löwdin's projections of the states", "program": "our DFT code", "known_error": "In our tests on 61 crystals, our DFT code and VASP agreed within 0.05 eV on a centre and 1 point on a share nine times in ten, but another choice of orbitals often changes a share by 10 to 60% of itself, and typically moves a centre by 0.1 eV, or by 0.3 for an early metal's d and 0.7 for a metal's p."}, "notes": ["Our DFT code projects the states on free atoms' orbitals, made orthogonal by Löwdin's method, and our own script averages over energy, so counts and shares are approximate.", "A shell's centre is the mean energy of the middle 80% of its filled states, over all its element's atoms, and its marks are the means around their 10% and 90% points. Its count includes its share of the bonds, so a formally empty shell has one too.", "Energies are from the Fermi level, and states are counted down to −17 eV. A shell may have gaps between its marks, so its centre is a mean and needn't be a level. Weight in a distant band can pull a mark far out, and the centre too.", "Densities of states are of both spins, and are converged to about 5%, except beside narrow peaks and in dips. Those at the Fermi level are averaged over about 0.1 eV, so beside a steep edge they take in its tail.", "The rest of the states lies in shells that aren't named, such as most elements' outer s, or in no orbital, as between the atoms. Most metals' empty p shells aren't projected on, so their neighbours' counts and shares take in part of that weight.", "These states are calculated without spin–orbit coupling, which would split Hf 5d."], "values": {"filled_shells": {"Hf 5d": {"electrons_per_atom": 3.5, "centre_eV": -3.01, "lower_mark_eV": -7.4, "upper_mark_eV": -0.8}, "Al 3p": {"electrons_per_atom": 2.1, "centre_eV": -4.23, "lower_mark_eV": -9.7, "upper_mark_eV": -1.3}, "Ge 4s": {"electrons_per_atom": 1.3, "centre_eV": -9.13, "lower_mark_eV": -11.5, "upper_mark_eV": -3.6}, "Ge 4p": {"electrons_per_atom": 2.7, "centre_eV": -4.26, "lower_mark_eV": -7.6, "upper_mark_eV": -1.4}}, "states_at_the_fermi_level_per_eV_per_atom": 0.36, "mean_states_per_eV_per_atom_in_ranges_from_the_fermi_level": {"−1.5 to 0 eV": 0.26, "−0.3 to 0 eV": 0.3, "0 to 0.3 eV": 0.38, "0 to 1.5 eV": 0.43}, "shares_at_the_fermi_level_percent": {"Hf 5d": 46, "Ge 4p": 25, "Al 3p": 16, "Ge 4s": 1, "the rest": 13}, "states_at_the_fermi_level_per_eV_per_atom_of_its_element": {"Hf 5d": 0.65, "Al 3p": 0.11, "Ge 4s": 0.015, "Ge 4p": 0.35}}, "structure": {"cell": {"a": 3.862, "c": 9.057}, "sites": [["Hf", "2a", 0, 0, 0], ["Al", "4d", 0, 0.5, 0.25], ["Ge", "2b", 0, 0, 0.5]], "relaxed_in": "r²SCAN", "starting_structure": "a calculated one from the Alexandria database"}, "ground_state": {"method": "r²SCAN", "program": "our DFT code", "energy_above_hull_meV_per_atom": 33, "magnetic_order": "none"}, "notes_on_the_results": {"notes": ["Within 1.5 eV of the Fermi level the density of states, per eV and atom and averaged over about 0.1 eV, is highest (0.72) at the upper end of that range. Within 1.5 eV of the Fermi level it is lowest (0.21) at −0.55 eV."]}, "run_times": {"this_property": ["Our DFT code, r²SCAN single point with density of states (4 atoms, 10×10×10 k-mesh, 19×19×19 k-mesh for the density of states): 27 s on 4 vCPUs (AMD EPYC)."]}}